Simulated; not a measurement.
{"formula": "Rb4Np3O10", "space_group": "I4/mmm", "property": "band gap", "method": {"name": "HSE06, without phonons or spin–orbit coupling", "program": "dft"}, "notes": ["HSE06 exaggerates a metal's splitting of the spins, and can make a half-metal of one that really has no such gap, or no moments.", "The calculation keeps the crystal's symmetry, so it could miss a gap that needs orbitals or charges to order, or atoms to pair.", "The remaining notes are on the crystal's structure and ground state.", "A partly filled 5f shell has several states in r²SCAN, and a calculation can end in one that is up to 0.1 eV per atom above the lowest, with another gap and another ranking of the magnetic orders.", "The ground state's moments on neptunium are the spins alone, without the orbital moments that spin–orbit coupling brings. The real moments on neptunium, and their order, may be quite different, or they may vanish.", "r²SCAN can give a metal moments that are too large, or that the real one lacks, and can choose the wrong order."], "caution": "Some of these results are doubtful; see the notes after them.", "structure": {"cell": {"a": 4.316, "c": 31.222}, "sites": [["Rb", "4e", 0, 0, 0.2932], ["Rb", "4e", 0, 0, 0.4299], ["Np", "2a", 0, 0, 0], ["Np", "4e", 0, 0, 0.1382], ["O", "4c", 0, 0.5, 0], ["O", "4e", 0, 0, 0.0736], ["O", "4e", 0, 0, 0.1997], ["O", "8g", 0, 0.5, 0.1383]], "relaxed_in": "r²SCAN", "starting_structure": "a calculated one from the Alexandria database"}, "values": {"band_gap_eV": 0.0, "gap_of_one_spin_eV": 3.52}, "ground_state": {"method": "r²SCAN", "program": "dft", "energy_above_hull_meV_per_atom": 40, "band_gap_eV": 0.0, "magnetic_order": "ferrimagnetic", "kind_of_order_is_decided_in_this_method": false}, "notes_on_the_results": {"notes": ["The valence and conduction bands overlap, by at least 0.27 eV.", "It is a half-metal in HSE06: the minority spin has a gap of 3.52 eV, with the Fermi level about 2.4 eV above the gap's lower edge.", "The moments change markedly in HSE06: one on Np is 1.82 μB, against 0.02 μB in r²SCAN.", "In r²SCAN it is a half-metal too.", "The remaining notes are on the crystal's structure and ground state.", "The magnetic order is undecided, since the runs disagree on how the lowest states rank.", "In its magnetic order, a distortion shifts atoms by up to 0.07 Å, which is averaged out in the structure that is given.", "r²SCAN puts the filled 5f levels of neptunium too high and the empty ones too low, which can close a gap, and then makes its magnetic order unreliable. Such salts are usually insulators, so the real crystal may well have a gap."], "on_the_method": {"known_error": "In our tests HSE06 and r²SCAN disagreed on which magnets are half-metals, as on Co₂MnSi and Co₂FeSi, and we have no test of one spin's gap against measurement."}}, "run_times": {"this_property": ["HSE06 single point with band energies, with its SCF unconverged, 2 runs (34 atoms, 30 k-points, bands at 9 k-points, spin-polarised): 4.6 to 4.8 min each on 32 vCPUs (Intel Xeon).", "HSE06 single point with band energies, 4 runs (34 atoms, 30 k-points, bands at 9 k-points, spin-polarised): 19 to 56 min each on 32 vCPUs (Intel Xeon), summing to 2.4 h.", "PBEsol+U single point, 3 runs (34 atoms, 9 k-points, spin-polarised): 82 s to 3.6 min each on 4 vCPUs (Intel Xeon), summing to 7.9 min.", "PBEsol+U single point (34 atoms, 9 k-points, spin-polarised): 2.7 min on 16 vCPUs (Intel Xeon).", "PBEsol+U search for the lowest filling of the orbitals (34 atoms, 9 k-points, spin-polarised, light settings): 15 min on 16 vCPUs (Intel Xeon).", "Together these used 88 vCPU-hours."]}}